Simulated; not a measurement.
{"formula": "Sc2Pt4InAl", "space_group": "P-3m1", "property": "optical response and colour of a metal", "method": {"name": "r²SCAN", "program": "dft", "known_error": "In our tests on 21 metals, its reflectance near 633 nm missed the measured one by 4 percentage points in the median, but by 19 to 28 in copper, TiN and AuAl₂, and in an earlier test by 38 in VN."}, "notes": ["The spectrum is that of independent particles, without local fields or spin–orbit coupling. The free electrons' damping isn't calculated, but taken as 0.1 eV. The transitions between bands are smeared by 0.1 eV, and their lifetimes, which would smooth peaks and dips, are left out.", "A reflectance is a flat surface's at normal incidence, and the colour is that of its mirror reflection in daylight. They and ε are means over polarisations. The film is free-standing and has that mean ε, and the sunlight is AM1.5G. The sphere is far smaller than the wavelength, and a value for a range is a mean over photon energy. The dip is the lowest clear local minimum from 390 to 750 nm, and its place is only rough.", "The lowest plasmon is taken as the first energy at which ε₁ rises through zero with an ε₂ under 2, or under 5 if that zero is sharp. The strongest peak of energy loss can lie far higher. Over 8 eV ε₁ often grazes zero, so the plasmon can be many eV wide, and another zero could have counted. Its energy hasn't been tested against measurement."], "values": {"unscreened_plasma_energy_of_free_electrons_eV": 4.56, "least_unscreened_plasma_energy_over_polarisations_eV": 3.75, "polarisation_of_plasmon_and_onset": "across c", "lowest_plasmon_eV": 12.31, "interband_onset_eV": null, "reflectance_percent": {"450 nm": 47, "550 nm": 42, "633 nm": 49, "650 nm": 51}, "permittivity_at_633_nm": {"ε1": 0.18, "ε2": 14}, "dip_in_reflectance": {"wavelength_nm": 530, "reflectance_percent": 41}, "interband_ε2": {"0.5 eV": 70, "0.75 eV": 49, "1 eV": 29, "1.25 eV": 16, "1.5 eV": 13, "2 eV": 13, "3 eV": 13, "5 eV": 6.8}, "colour_CIELAB": {"L*": 72, "a*": 6, "b*": -3, "C*": 7}, "sunlight_absorbed_by_an_opaque_piece_percent": 44, "daylight_through_a_10_nm_film_percent": 34, "width_of_hyperbolic_range_eV": 0.0, "absorption_of_a_small_sphere_in_water_um2_per_um3": {"400 to 700 nm": 16, "700 to 1350 nm": 6.9}, "mean_interband_ε2_from_800_to_2500_nm": 33}, "structure": {"cell": {"a": 4.347, "c": 8.746}, "sites": [["Sc", "2d", "1/3", "2/3", 0.2554], ["Pt", "2d", "1/3", "2/3", 0.5835], ["Pt", "2d", "1/3", "2/3", 0.8983], ["In", "1a", 0, 0, 0], ["Al", "1b", 0, 0, 0.5]], "relaxed_in": "r²SCAN", "starting_structure": "a calculated one from the Open Quantum Materials Database"}, "ground_state": {"method": "r²SCAN", "program": "dft", "energy_above_hull_meV_per_atom": 45, "magnetic_order": "none"}, "notes_on_the_results": {"notes": ["The free electrons' plasma energy is 4.56 eV (4.9 across c and 3.7 along c). The plasmon is given for light polarised across c, where the crystal conducts best. That polarisation's ε₁ first rises through zero at 2.11 eV, but with an ε₂ of 10 that is too damped to count as a plasmon. The lowest zero that is sharp, or has little loss, is the plasmon at 12.31 eV.", "Up to 8 eV, the mean ε₂ of the transitions between bands has a local peak of 15 at 2.7 eV. For light polarised across c, the ε₂ of the transitions between bands is already over 1 at 0.3 eV, the lowest energy that is looked at, so no onset is given. A clear window, in which it stays under 1 just above the plasmon, is looked for only where the plasmon lies under 5 eV.", "At 633 nm, by axis, ε is −2.5 + 11i across c and 5.5 + 19i along c.", "The absorption of a small sphere of it in water has no strong, clear peak between 0.5 and 5 eV, but rises to 72 μm² per μm³ by 5 eV. The sphere's plasmon needs ε₁ near −3.5 and a small ε₂.", "From 1.32 eV to 2.10 eV, ε₁ is negative for one polarisation and positive for another, and that is the widest of several such stretches. But to count as hyperbolic it has to be larger in size than ε₂ in both, and no such range is 0.05 eV wide. Within that stretch it comes nearest at 1.48 eV, where ε is −11 + 16i across c and 6.9 + 9.6i along c."]}, "run_times": {"this_property": ["r²SCAN single point with independent-particle optics (8 atoms, 500 k-points, 130 bands, k·p interpolation between the k-points): 80 s on 4 vCPUs (AMD EPYC)."]}}